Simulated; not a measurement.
{"material": "amorphous SiO₂/largely crystalline HfO₂ with an oxide layer of 75% B and 25% P", "family": "dipole layers between amorphous silica and largely crystalline hafnia", "design": {"dopant": "P", "codopant": "B", "share": 75}, "added_cations_1e14_per_cm2": {"B": 5.44, "P": 1.81}, "method": "Learned potentials made this structure. NEP89 quenched the two films, and PET-MAD relaxed them, and then, with every mass set to 25 u, melted the middle of the stack at 5000 K, held it at 3200 K for 4.5 ps, cooled it to 1400 K in 9 ps and then to 100 K, and relaxed it. r²SCAN at 500 eV (PAW, Γ point, dipole correction) then relaxed it for up to 12 steps, towards 0.12 eV/Å. Atoms tagged 0 stayed where the potentials put them, and those tagged 2 moved as one body. The undoped stacks' and crystalline oxides' values were calculated beforehand in the DFT code, with the same PAW files. A threshold shift is the vacuum step of a blank, which is the same stack with a layer of HfO₂, less this stack's. In trials with P alone, no chain of bonds joined the silica to the hafnia in 3 of 16 cells. The shift of such a cell is that of two separate faces with the oxide between them, and not of a bonded gate stack.", "check_against_measurements": "This method missed its check: for six elements, differences between mean shifts were 0.32 V off, where 0.25 was allowed and predicting no change gives 0.44. That supports a large change's direction, and not its size. The other quantities are unchecked. No measured shift was compared for B. No measured shift was compared for P.", "limits": "There is no silicon channel, gate metal or fixed charge, and the layer was put at the interface by hand. The potentials have no explicit long-range electrostatics. PET-MAD's energies favour large dipoles more than r²SCAN's do, so it probably exaggerates differences between layers. The slab's free faces can set its gap. The melt's height is fixed by an assumed volume for each oxide, which the added thickness mostly repeats.", "note": "This is one small glass. Its step scatters from glass to glass by 0.6 to 1.2 V, depending on the layer, so only the mean of many is a prediction. A state's shares are as the DFT code divides it among the atoms, and another division would give other shares.", "zero_of_the_shifts": "The blank only adds HfO₂ to HfO₂, which should shift nothing, yet its vacuum step lies 0.26 ± 0.05 V from that of the stack with no layer, for an unknown cause. So the zero of these shifts is unsure by about that much, and those from the blank were mostly more negative than the measured ones.", "threshold_shift_of_all_cells_V": {"mean": -0.31, "standard_error": 0.099, "cells": 124, "mean_from_the_stack_with_no_layer": -0.061}, "r2SCAN": {"vacuum_step_hafnia_less_silica_eV": -0.673, "slab_gap_eV": 4.385, "highest_filled_state_shares": {"O": 0.94, "Si": 0.0, "Hf": 0.04, "P": 0.0, "B": 0.02}, "lowest_empty_state_shares": {"O": 0.41, "Si": 0.0, "Hf": 0.58, "P": 0.0, "B": 0.0}, "threshold_shift_V": -0.343, "largest_force_left_eV_per_angstrom": 0.072, "dopants": {"B": {"effective_coordination_number": 2.92, "oxygen_bond_angstrom": 1.368, "share_of_its_oxygens_on_Si": 0.29, "share_of_its_oxygens_on_Hf": 0.5}, "P": {"effective_coordination_number": 3.93, "oxygen_bond_angstrom": 1.542, "share_of_its_oxygens_on_Si": 0.38, "share_of_its_oxygens_on_Hf": 0.5}}, "Si_O_Si_bridges": 44, "oxygens_on_one_Si": 8, "O_O_bonds": 0}, "structure_from_the_learned_potentials": {"cell_angstrom": [10.5, 10.5, 29.0], "elements": "O Si O O O Si Si Si Si O O Si O O O O Si O O O O O O Si O Si O O O O O Si O O O O Si O O Si O O Si O Si Si O O O Si Si Si Si O Si Si O Si O O O Si Si O O O O O O O O O O Hf O O O Hf Hf Hf O O O Hf O O O O Hf Hf Hf Hf O Hf Hf O O O O O Hf Hf O O O Hf Hf Hf O O O O O O O Hf O O O O O O O Hf O O Hf Hf Hf O O Hf O O O O Hf O O O O O O Hf P O O O B B B B O O O O O O O B O O B P O O", "tags": "1001110111111100000110001101011101111010101110000101000111010000011100012222111221212111111121221122212122212222111211122112121221112211221122121111111111111111111111", "positions_angstrom": [[5.8, 0.665, 10.855], [4.524, 10.298, 5.813], [1.972, 4.996, 6.359], [3.373, 0.15, 9.723], [2.089, 5.113, 10.731], [2.779, 2.277, 13.449], [3.104, 3.962, 6.929], [9.674, 6.324, 12.192], [5.716, 9.562, 11.146], [1.014, 8.583, 10.152], [8.261, 6.096, 12.882], [0.874, 9.548, 11.448], [9.903, 2.537, 13.939], [7.439, 2.53, 9.912], [4.598, 0.019, 7.451], [3.506, 0.895, 5.15], [0.924, 6.164, 6.824], [7.426, 4.479, 6.206], [9.435, 8.549, 8.523], [0.096, 4.994, 12.333], [7.252, 9.098, 11.451], [1.912, 10.171, 6.755], [0.801, 6.593, 8.394], [9.848, 1.529, 6.157], [10.389, 7.381, 13.241], [7.334, 5.303, 13.958], [3.828, 8.836, 5.589], [8.057, 1.055, 12.058], [4.62, 3.964, 6.262], [1.449, 1.389, 13.712], [4.503, 4.465, 10.852], [10.465, 7.592, 9.393], [3.237, 8.404, 8.108], [2.407, 3.811, 13.054], [5.919, 5.208, 13.134], [1.733, 8.898, 12.687], [2.746, 1.226, 10.731], [7.57, 10.186, 7.406], [6.15, 2.905, 12.162], [2.565, 8.672, 6.633], [9.834, 9.596, 11.937], [9.697, 3.078, 6.564], [6.87, 1.807, 11.25], [4.674, 9.256, 12.372], [5.853, 4.438, 11.722], [2.15, 1.126, 6.033], [9.974, 0.565, 7.47], [9.91, 5.659, 6.44], [6.497, 2.114, 6.793], [3.176, 4.191, 9.961], [7.138, 0.727, 6.223], [8.479, 10.169, 11.329], [8.919, 4.444, 6.912], [8.658, 4.427, 8.531], [4.135, 9.626, 8.736], [7.354, 4.065, 9.407], [5.229, 8.928, 9.726], [1.712, 5.049, 12.304], [6.092, 4.233, 8.408], [1.308, 0.551, 11.08], [2.488, 2.455, 6.929], [8.942, 10.105, 8.289], [6.124, 3.7, 6.865], [1.508, 7.546, 6.15], [8.492, 1.073, 5.378], [7.042, 4.958, 10.716], [8.714, 0.118, 9.788], [9.682, 6.821, 10.63], [3.309, 4.565, 8.394], [6.03, 0.002, 5.277], [0.724, 1.404, 5.3], [2.659, 2.654, 9.987], [3.57, 2.852, 22.032], [5.32, 3.968, 22.313], [0.074, 5.378, 21.832], [5.314, 5.339, 23.782], [1.572, 1.63, 16.827], [5.225, 3.522, 18.068], [7.039, 5.359, 19.703], [7.073, 1.385, 23.423], [7.071, 0.129, 21.841], [9.064, 2.601, 16.157], [1.819, 0.089, 23.795], [3.221, 0.622, 16.066], [7.068, 8.102, 22.024], [5.991, 2.984, 16.297], [1.817, 9.436, 20.127], [1.596, 7.92, 15.064], [1.826, 8.281, 18.464], [3.441, 0.354, 19.612], [10.489, 5.776, 19.681], [9.931, 0.662, 16.726], [3.559, 5.379, 21.832], [8.868, 3.488, 18.051], [8.824, 3.967, 22.316], [8.817, 5.342, 23.783], [9.902, 1.77, 18.605], [3.984, 1.864, 18.413], [8.826, 0.09, 23.793], [5.321, 0.09, 23.796], [5.318, 9.22, 22.323], [1.802, 3.03, 18.458], [3.567, 0.128, 21.839], [8.384, 10.163, 17.262], [0.073, 2.852, 22.034], [3.564, 6.63, 23.417], [1.821, 3.97, 22.32], [0.049, 0.264, 19.788], [0.072, 0.13, 21.835], [0.067, 8.104, 22.027], [5.324, 2.532, 23.843], [1.813, 7.782, 23.847], [8.943, 4.291, 20.087], [5.588, 5.459, 18.238], [3.259, 4.364, 18.04], [3.572, 1.383, 23.423], [0.259, 4.374, 18.164], [8.527, 6.737, 19.644], [5.121, 4.145, 20.245], [1.823, 2.532, 23.85], [5.318, 7.78, 23.845], [2.182, 6.45, 13.047], [7.054, 3.271, 18.848], [7.066, 6.633, 23.412], [8.05, 3.899, 14.35], [7.063, 5.378, 21.828], [3.648, 5.576, 19.697], [8.819, 9.22, 22.319], [0.073, 1.381, 23.423], [0.357, 9.784, 18.003], [1.894, 4.197, 20.201], [8.688, 8.433, 18.297], [7.075, 2.853, 22.029], [8.814, 7.782, 23.844], [8.415, 7.426, 16.625], [3.081, 9.925, 17.817], [1.816, 9.22, 22.32], [3.566, 8.103, 22.033], [1.786, 1.486, 19.826], [1.908, 6.707, 19.779], [1.817, 5.34, 23.794], [8.822, 2.533, 23.85], [9.047, 9.485, 20.123], [0.066, 6.634, 23.417], [1.374, 7.685, 13.636], [7.045, 1.168, 14.962], [3.636, 9.872, 14.526], [8.14, 5.173, 17.291], [7.882, 6.23, 16.425], [8.961, 3.007, 14.801], [6.22, 0.069, 15.107], [6.174, 1.776, 15.863], [5.439, 6.903, 20.282], [3.932, 7.558, 18.537], [5.98, 9.56, 14.289], [6.489, 8.256, 18.403], [7.059, 6.058, 15.328], [5.387, 0.577, 16.189], [3.624, 2.163, 14.808], [0.164, 1.41, 14.136], [0.052, 7.343, 18.32], [4.942, 9.361, 20.017], [4.676, 9.538, 13.727], [5.26, 8.04, 19.229], [10.201, 0.339, 14.817], [3.468, 1.548, 12.157]]}, "structure_after_r2SCAN": {"cell_angstrom": [10.5, 10.5, 29.0], "elements": "O Si O O O Si Si Si Si O O Si O O O O Si O O O O O O Si O Si O O O O O Si O O O O Si O O Si O O Si O Si Si O O O Si Si Si Si O Si Si O Si O O O Si Si O O O O O O O O O O Hf O O O Hf Hf Hf O O O Hf O O O O Hf Hf Hf Hf O Hf Hf O O O O O Hf Hf O O O Hf Hf Hf O O O O O O O Hf O O O O O O O Hf O O Hf Hf Hf O O Hf O O O O Hf O O O O O O Hf P O O O B B B B O O O O O O O B O O B P O O", "tags": "1001110111111100000110001101011101111010101110000101000111010000011100012222111221212111111121221122212122212222111211122112121221112211221122121111111111111111111111", "positions_angstrom": [[5.832, 0.656, 10.83], [4.524, 10.298, 5.813], [1.972, 4.996, 6.359], [3.375, 0.209, 9.673], [2.119, 5.271, 10.706], [2.912, 2.451, 13.306], [3.104, 3.962, 6.929], [9.686, 6.48, 12.207], [5.748, 9.553, 11.113], [1.076, 8.629, 10.125], [8.209, 6.35, 12.766], [0.9, 9.577, 11.433], [10.035, 2.707, 13.589], [7.449, 2.524, 9.894], [4.598, 0.019, 7.451], [3.506, 0.895, 5.15], [0.924, 6.164, 6.824], [7.426, 4.479, 6.206], [9.435, 8.549, 8.523], [0.109, 5.151, 12.338], [7.285, 9.087, 11.395], [1.912, 10.171, 6.755], [0.801, 6.593, 8.394], [9.848, 1.529, 6.157], [10.4, 7.47, 13.34], [7.306, 5.437, 13.763], [3.828, 8.836, 5.589], [8.079, 1.051, 12.031], [4.62, 3.964, 6.262], [1.618, 1.55, 13.662], [4.479, 4.391, 10.8], [10.507, 7.636, 9.382], [3.237, 8.404, 8.108], [2.454, 3.959, 12.949], [5.872, 5.275, 13.004], [1.736, 8.967, 12.713], [2.729, 1.29, 10.667], [7.57, 10.186, 7.406], [6.163, 2.911, 12.133], [2.565, 8.672, 6.633], [9.854, 9.576, 11.884], [9.697, 3.078, 6.564], [6.888, 1.804, 11.236], [4.7, 9.246, 12.322], [5.829, 4.421, 11.652], [2.15, 1.126, 6.033], [9.974, 0.565, 7.47], [9.91, 5.659, 6.44], [6.497, 2.114, 6.793], [3.116, 4.231, 9.953], [7.138, 0.727, 6.223], [8.498, 10.169, 11.305], [8.919, 4.444, 6.912], [8.658, 4.427, 8.531], [4.135, 9.626, 8.736], [7.357, 4.053, 9.391], [5.232, 8.926, 9.703], [1.722, 5.202, 12.276], [6.092, 4.233, 8.408], [1.327, 0.585, 11.094], [2.488, 2.455, 6.929], [8.942, 10.105, 8.289], [6.124, 3.7, 6.865], [1.508, 7.546, 6.15], [8.492, 1.073, 5.378], [7.037, 4.957, 10.684], [8.741, 0.142, 9.774], [9.735, 6.928, 10.642], [3.309, 4.565, 8.394], [6.03, 0.002, 5.277], [0.724, 1.404, 5.3], [2.495, 2.727, 9.965], [3.552, 3.085, 21.579], [5.302, 4.202, 21.86], [0.055, 5.612, 21.378], [5.296, 5.572, 23.329], [1.557, 1.856, 16.471], [5.227, 3.72, 17.646], [7.039, 5.595, 19.245], [7.055, 1.618, 22.97], [7.053, 0.362, 21.388], [9.135, 2.811, 15.779], [1.801, 0.322, 23.342], [3.313, 0.919, 15.882], [7.05, 8.336, 21.571], [6.173, 3.192, 15.943], [1.812, 9.627, 19.651], [1.642, 8.047, 15.125], [1.8, 8.444, 17.894], [3.406, 0.54, 19.202], [10.474, 5.987, 19.237], [9.889, 0.827, 16.326], [3.54, 5.612, 21.379], [8.829, 3.631, 17.698], [8.806, 4.2, 21.863], [8.799, 5.575, 23.33], [9.846, 1.923, 18.205], [3.968, 1.991, 17.856], [8.808, 0.323, 23.34], [5.303, 0.323, 23.343], [5.3, 9.453, 21.87], [1.764, 3.259, 18.03], [3.549, 0.361, 21.386], [8.327, 10.337, 16.807], [0.055, 3.085, 21.581], [3.546, 6.864, 22.964], [1.803, 4.203, 21.867], [0.078, 0.435, 19.355], [0.054, 0.363, 21.382], [0.048, 8.337, 21.574], [5.306, 2.765, 23.39], [1.795, 8.016, 23.394], [8.93, 4.508, 19.661], [5.557, 5.65, 17.79], [3.251, 4.535, 17.61], [3.554, 1.616, 22.97], [0.213, 4.556, 17.735], [8.523, 6.981, 19.281], [5.071, 4.337, 19.787], [1.805, 2.765, 23.397], [5.3, 8.013, 23.392], [2.192, 6.558, 13.109], [7.021, 3.444, 18.496], [7.047, 6.866, 22.959], [8.161, 4.076, 13.968], [7.045, 5.611, 21.374], [3.63, 5.788, 19.243], [8.8, 9.453, 21.866], [0.054, 1.614, 22.97], [0.336, 9.971, 17.545], [1.858, 4.443, 19.758], [8.659, 8.626, 17.893], [7.056, 3.086, 21.576], [8.796, 8.015, 23.391], [8.413, 7.592, 16.214], [3.054, 10.096, 17.434], [1.798, 9.453, 21.867], [3.548, 8.336, 21.58], [1.786, 1.708, 19.391], [1.893, 6.919, 19.256], [1.799, 5.573, 23.341], [8.804, 2.766, 23.397], [9.038, 9.712, 19.67], [0.048, 6.867, 22.964], [1.387, 7.787, 13.693], [7.153, 1.316, 14.652], [3.725, 10.059, 14.411], [8.112, 5.416, 17.117], [7.848, 6.4, 16.168], [9.073, 3.192, 14.428], [6.345, 0.22, 14.926], [6.307, 1.964, 15.543], [5.411, 7.103, 19.839], [3.935, 7.761, 18.062], [6.071, 9.666, 14.168], [6.481, 8.433, 17.973], [6.969, 6.102, 15.155], [5.534, 0.796, 15.966], [3.829, 2.42, 14.608], [0.275, 1.578, 13.855], [0.002, 7.541, 17.875], [4.93, 9.56, 19.562], [4.752, 9.638, 13.654], [5.237, 8.235, 18.783], [10.217, 0.49, 14.427], [3.546, 1.677, 12.019]]}, "run_times": ["melt and quench of 2 cells with the learned potential PET-MAD, 64 runs (166 atoms): 1,981 to 5,864 s each on 4 vCPUs (AMD EPYC, Intel Xeon).", "r²SCAN relaxation, 127 runs (166 atoms): 99 to 917 s each on 16 vCPUs (AMD EPYC, Intel Xeon).", "HSE06 single point, 4 runs (166 atoms): 399 to 1,049 s each on 16 vCPUs (AMD EPYC, Intel Xeon)."]}